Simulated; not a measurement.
{"formula": "RbNaLaBr5", "space_group": "C2/c", "property": "effective masses", "method": {"name": "r²SCAN+rVV10 without spin–orbit coupling or phonons, as the bare bands' conductivity masses, averaged over each edge's carriers at 300 K", "program": "The DFT code and BoltzTraP2 26.3.1"}, "notes": ["A carrier's mass is the harmonic mean over directions.", "The distance to the next band is the least at one k-point, among the states within 0.1 eV of the edge.", "A density-of-states mass gives the effective density of states at 300 K, and can lie under the conductivity mass where a band isn't parabolic.", "Values are capped at 50 mₑ. A heavier mass is only rough, and the interpolation's noise can make it far too light.", "Coordinates of k are in the reciprocal axes of the conventional cell.", "The remaining notes are on the crystal's structure and ground state.", "The gap of a halide in r²SCAN+rVV10 is typically 25 to 35% too narrow, by our tests."], "caution": "Some of these results are doubtful; see the notes after them.", "structure": {"cell": {"a": 9.126, "b": 13.416, "c": 10.481, "beta": 107.22}, "sites": [["Rb", "4e", 0, 0.3642, 0.25], ["Na", "4e", 0, 0.6761, 0.25], ["La", "4a", 0, 0, 0], ["Br", "4e", 0, 0.1026, 0.25], ["Br", "8f", 0.1283, 0.1901, 0.6141], ["Br", "8f", 0.1823, 0.4363, 0.9674]], "relaxed_in": "r²SCAN+rVV10", "starting_structure": "a calculated one from the Alexandria database"}, "values": {"electron_mass_mₑ": "over 50", "electron_masses_by_direction_mₑ": {"along c": 38, "along b": "over 50", "normal to the bc plane": "over 50"}, "electron_density_of_states_mass_mₑ": 40, "effective_density_of_conduction_states_at_300_K_per_cm3": 6.4e+21, "conduction_bottom_at": "zone-boundary point k = (0, 1, 0)", "distance_to_the_next_conduction_band_eV": 0.0, "hole_mass_mₑ": 3.0, "hole_masses_by_direction_mₑ": {"at 3° from [10−1]": 1.1, "along b": 19, "at 11° from [101]": 20}, "hole_density_of_states_mass_mₑ": 4.5, "effective_density_of_valence_states_at_300_K_per_cm3": 2.4e+20, "valence_top_at": "Γ", "distance_to_the_next_valence_band_eV": 0.04}, "ground_state": {"method": "r²SCAN+rVV10", "program": "dft", "energy_above_hull_meV_per_atom": 105, "magnetic_order": "none"}, "notes_on_the_results": {"notes": ["The conduction band comes within 0.02 eV of its bottom at Γ too.", "Electrons, whose edge lies at the zone-boundary point k = (0, 1, 0): 37.5 mₑ along c, 1400 along b and 1400 normal to the bc plane, with a harmonic mean of 110. Their band comes within 0.02 eV of that edge at Γ, where the gap counts as direct. Their density-of-states mass, with all bands and valleys, is 40.3 mₑ. At the edge's own wavevector, the next band lies 0.01 eV higher. Among the states within 0.1 eV of the edge, that vertical distance falls to zero."], "on_the_method": {"known_error": "We have no test on bands as narrow as its electrons' and holes', whose masses depend strongly on the functional, and whose real carriers often hop as small polarons."}}, "run_times": {"this_property": ["r²SCAN+rVV10 single point with band energies, 5 runs (16 atoms, 18 k-points): from 14 s (bands at 32 k-points) to 44 s (bands at 320 k-points) on 16 vCPUs, summing to 2.5 min.", "BoltzTraP2, band interpolation and Boltzmann transport (16 atoms, 26 bands, 481 irreducible k-points): 8 s on 4 vCPUs (Intel Xeon).", "Together these used 41 vCPU-minutes."]}}